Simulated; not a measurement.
{"formula": "Ba2CuAg3Sb4", "space_group": "P-4m2", "property": "plasma frequency and Fermi velocity", "method": {"name": "r²SCAN+rVV10", "program": "The DFT code and BoltzTraP2 26.3.1", "known_error": "In our tests on 28 metals, its plasma frequencies missed the measured ones by 13% in the median and were mostly too high, most of all in the magnets Fe and FeSn, at 1.7 and 2.6 times the measured."}, "notes": ["BoltzTraP2 interpolated the bands from 495 irreducible k-points. The sums over the Fermi surface are at 300 K, without spin–orbit coupling. The plasma frequency is Drude's, unscreened. All electrons are taken to have one mean free path λ, which isn't calculated. Correlations that make electrons heavier are left out."], "values": {"plasma_frequency_eV": 4.36, "rms_fermi_velocity_1e5_m_per_s": 7.68, "resistivity_times_mean_free_path_1e-16_ohm_m2": 21.6, "lowest_plasma_frequency_eV": 1.99, "highest_plasma_frequency_eV": 5.15, "resistivity_times_mean_free_path_along_best_axis_1e-16_ohm_m2": 16.0, "resistivity_times_mean_free_path_along_worst_axis_1e-16_ohm_m2": 73.2}, "structure": {"cell": {"a": 4.771, "c": 11.436}, "sites": [["Ba", "2g", 0, 0.5, 0.2379], ["Cu", "1a", 0, 0, 0], ["Ag", "1b", 0.5, 0.5, 0], ["Ag", "2g", 0, 0.5, 0.6381], ["Sb", "1c", 0.5, 0.5, 0.5], ["Sb", "1d", 0, 0, 0.5], ["Sb", "2g", 0, 0.5, 0.8766]], "relaxed_in": "r²SCAN+rVV10", "starting_structure": "a calculated one from the Alexandria database"}, "ground_state": {"method": "r²SCAN+rVV10", "program": "dft", "energy_above_hull_meV_per_atom": 40, "magnetic_order": "none"}, "notes_on_the_results": {"notes": ["The plasma frequency is 5.15 eV in the ab plane and 1.99 along c, with a root mean square of 4.36. On their own k-mesh, these sums have 0.32 states per eV and atom at the Fermi level.", "The resistivity times λ is 16.0 × 10⁻¹⁶ Ω m² in the ab plane and 73.2 along c, with a harmonic mean of 21.6."]}, "run_times": {"this_property": ["r²SCAN+rVV10 single point with band energies, 7 runs (10 atoms, 192 k-points): from 12 s (bands at 40 k-points) to 48 s (bands at 320 k-points) on 16 vCPUs (AMD EPYC), summing to 3.8 min.", "BoltzTraP2, band interpolation and Boltzmann transport, 4 runs (10 atoms, 6 bands): from 7 s (495 irreducible k-points) to 9 s (216 irreducible k-points) on 4 vCPUs (AMD EPYC), summing to 33 s.", "Together these used 62 vCPU-minutes."]}}